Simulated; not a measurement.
{"film": "amorphous InGaZnO₄ (cooled at 270 K/ps)", "defect": "one added H", "series": "Added H atoms in amorphous InGaZnO₄ (cooled at 270 K/ps), from site to site", "method": "Plane-wave PAW DFT in our DFT code, at the one k-point (¼, ¼, ¼) and at the film's own fixed lattice. r²SCAN found the structures, with the middle of a smooth cutoff at 330 eV in the searches and then at 540 eV. HSE06, DD-PBE0 and HISS are single points at those structures, at 510 eV. DD-PBE0 has 1/ε∞ = 0.279 of exact exchange, by the film's calculated ε∞, and HISS is a double range-separated hybrid. An even number of electrons was relaxed without spin, and then tested for a lower magnetic state in r²SCAN, but in the hybrids only at saddles with a narrow gap. \"HSE06, relaxed\" is no single point, but has each structure converged again in HSE06. At each charge DFT relaxed starting structures about the site, and for a full shell that stayed there a learned potential proposed more. The lowest form at the site was taken, which needn't be the lowest in the cell. Where hops were searched, it then settled, step by step, into any lower minimum that it reaches with its electrons kept, either over less than 0.2 eV or, if that minimum is no hop away, by a way no higher than its lowest hop. Values are for the settled form unless they say otherwise. H was searched throughout one sphere, of radius 3.5 Å about an O, so its forms lie at different places. At +1 it's a hydroxyl. At −1 it was searched as H⁻ on metal, and separately as a hydroxyl beside two electrons that metals trap within 4.2 Å of the H, and a level takes the lower of those in each method unless it says otherwise. That second search mostly began by drawing two metals together as the O between them made way. It had no learned potential, hops or settling, so how fast its form arises is unknown, and charge 0 wasn't started from it. A formation energy has the Fermi level at the conduction edge, counts O from ½O₂ and H from ½H₂ at rest, and has Kumagai and Oba's correction for a charge's images. A level (q/q′) is the Fermi level at which those charges tie. Levels are counted from the same method's conduction edge in the perfect cell, with its atoms at rest, so a negative one is in the gap and a positive one in the band. That edge is at Γ, from a 2×2×2 mesh. Electrons that spread over more than a quarter of the atoms are the band's, and give no value. Atoms' shares and charges, lengths and harmonic wavenumbers are r²SCAN's. A free energy adds the ideal gas and three modes for each atom that comes or goes, and no other change in the film's vibrations or edges. To see whether the glass itself had relaxed, each full shell's form was undone, with any missing O put back in the best of up to 25 holes. A form one hop away wasn't, and may include such a gain. It's the end of one of the lowest few hops, and others may end lower. In, Ga and Zn count as bonded to O within 2.65, 2.35 and 2.5 Å, and to H within 2.45, 2.2 and 2.25. A bond to O is broken or made if it passes that by 0.15 Å on both sides. Coordinates are in Å from the O, the vacant site, the H or the middle of two H.", "film's_making": "The film is modelled by 8 cubic, periodic and stoichiometric cells of 168 atoms, with no surface and no hydrogen of their own. A learned potential cooled each from a melt, at 270 K/ps from 1,900 to 700 K, at no pressure. r²SCAN relaxed the cells to zero pressure, though a cube keeps a shear stress of about 1 GPa, and aged them: it put a vacancy (neutral, and +2) or a proton at each O, or a hydride beside each metal atom, relaxed, undid that and relaxed again, and kept any form that was over 0.04 eV lower with no O–O or metal–metal bond. A wider search can still find lower ones. A sputtered or ALD film isn't made so, and its structure may differ.", "known_errors": "At 34 sites r²SCAN's search was repeated with twice the effort and another seed. Of their 60 forms, 49 kept their energy within 0.05 eV. Seven came out lower, by up to 0.4 eV (about 30% of r²SCAN's gap), and four higher, by up to 0.75. Forms in five compositions were relaxed again in cells eight times as large, in r²SCAN at the lower cutoff and with no new search. Some bare vacancies then gave their electrons to the band, and fell by 0.4 to 1.5 eV (30% of r²SCAN's gap or more), so the small cell can hold forms that a film wouldn't. They were all three neutral ones whose filled level lay within 0.3 eV of the conduction edge, three of 13 from there to 0.7, and seven of nine at +1 within 0.6, but none of 13 deeper forms. With electrons kept at the defect, 39 levels moved by 0.05 eV (root mean square; 4% of that gap), and 81 formation energies by 0.06, but 20 others, in which more than five atoms move over 0.5 Å, by 0.18 (15%). At the same structures, 16 r²SCAN levels differed in VASP by 0.04 eV, and 40 formation energies by 0.07 (root mean squares; 3 and 5% of the gap). From each method's conduction edge, 29 levels lay on average 0.57 eV higher in r²SCAN than in the RPA with G₀W₀'s edge, and 0.40 higher in HSE06 (19 and 14% of G₀W₀'s gap). DD-PBE0's and HISS's differed from the RPA's by 2 and 5% of it (root mean squares), though their gaps are 17% wider. Those tests were made before the hydroxyl was searched at −1. With about twice the starts its energy stayed within 0.05 eV at 17 of 24 sites, fell at six, by up to 0.3 eV (about 25% of r²SCAN's gap), and rose at one, by 0.4. A site then also starts from the whole cell's other minima, which lowered about one in eight, by a median of 0.3 eV and up to 1.2. Others may be missed by as much. In cells eight times as large, 20 forms with two electrons trapped beside one H were relaxed again too. Five of the nine whose filled level lay over r²SCAN's conduction edge or within 0.3 eV of it gave them to the band, but none of 11 deeper ones. With their electrons kept, their levels moved by 0.05 eV (root mean square; 3% of r²SCAN's gap). With the hydroxyl, 13 r²SCAN levels differed in VASP by 0.02 eV (2% of the gap), and 11 lay on average 0.57 eV over the RPA's, HSE06's 0.36 over, DD-PBE0's 0.04 under and HISS's 0.06 over (19, 12, 1 and 2% of G₀W₀'s gap). The correction for images puts its whole charge at the H, which by a model of two point charges lowers its level by about 0.02 eV.", "lab_check": "We found no measured thermodynamic level or formation energy of this defect in an amorphous film, so those and their trends with composition are unchecked. r²SCAN and HSE06 make H a shallow donor in crystalline ZnO, In₂O₃ and β-Ga₂O₃, as H or muonium is observed to be, while DD-PBE0 and HISS put its (+1/−1) level 0.3 eV under β-Ga₂O₃'s conduction edge. In dense amorphous InGaZnO₄ each method makes the lowest H⁺ stabler than the lowest H⁻ up to the conduction edge, in all eight cells, and in HSE06 no neutral atom was stable at any of 58 sites, as measured carriers and muons imply. A hydroxyl beside two trapped electrons, which was searched after that check, is stabler than the cell's lowest H⁺ at the edge in one of them in DD-PBE0 and HISS, and in none in r²SCAN or HSE06. With no bar set, H⁻'s filled level there (at the 50 or so sites where it stood out from the valence band) was on average 27% shallower in HSE06 than a measured state that grows with H but may be OH's, and 3 to 6% deeper in HISS and DD-PBE0. Five of hydrogen's harmonic wavenumbers in crystalline ZnO and In₂O₃ were 5.3% from measured ones in r²SCAN (root mean square, with the stretches' anharmonicity taken out), which just misses our bar of 5%. HSE06's gap of amorphous InGaZnO₄ is 21% under measured ones, and DD-PBE0's and HISS's are 8 to 9% over.", "cell": {"atoms": "In24 Ga24 Zn24 O96", "side_Å": 12.87, "film's_density_g/cm³": 5.75}, "site": "cell 4, site 136, an O that was chosen at random, apart from its cell's others, but its defect then led to a lower form of the cell, in which it needn't be a typical one", "cell's_gap_eV": {"r²SCAN": 1.41, "HSE06": 2.53, "DD-PBE0": 3.5, "HISS": 3.42, "HSE06, relaxed": 2.58}, "calculated_static_permittivity_in_the_correction": 12.3, "charges": [{"charge": "+1", "starting_structures": "56, of which 8 went to another place or bonding", "hydrogen_is": "a hydroxyl", "hydrogen": [{"nearest_O_Å": 0.967, "next_O_Å": 2.49, "between_those_O_Å": 3.39, "nearest_O's_metals": "Ga at 1.85 Å (4 O), In at 2.21 Å (5 O)", "Bader_charge_e": 0.6}], "from_the_chosen_site_Å": 3.41, "film's_change": {"furthest_move": "Zn by 0.82 Å", "move_over_0.5_Å": "1 Zn, 3 O and 1 In", "bonds_broken": "2 In–O and 1 Zn–O", "bonds_made": "1 Ga–O and 1 Zn–O"}, "atoms_within_3.5_Å_xyz": "H 0.00 0.00 0.00; O 0.05 0.68 -0.68; Ga 1.66 1.55 -0.97; O 0.26 -2.31 0.89; O -2.54 0.40 0.41; In -1.90 1.66 -1.01; Zn -1.32 -1.89 1.87; In -0.02 -3.03 -1.17; O 0.46 -1.78 -2.68; O 2.67 1.88 0.53; O -0.73 1.99 2.59; O -2.38 -1.33 -2.01; O 2.74 0.50 -2.09", "H's_wavenumbers_cm⁻¹": [3720, 933, 567], "formation_energy_eV": {"r²SCAN": -0.98, "HSE06": -0.85, "DD-PBE0": -0.45, "HISS": -0.52, "HSE06, relaxed": -0.82}, "of_which_the_images'_correction_in_r²SCAN_eV": 0.12}, {"charge": "0", "searched_without": "any start from the hydroxyl beside trapped electrons, which with one electron may be a form too, and the lowest", "starting_structures": "2, of which 1 trapped their charge elsewhere in the film and 1 gave electrons to the conduction band", "no_form": "r²SCAN found none here, and the hybrids weren't tried."}, {"charge": "−1", "searched_as": "H⁻ on metal", "starting_structures": "45, of which 10 went to another place or bonding and 8 gave electrons to the conduction band", "hydrogen_is": "H on metal", "hydrogen": [{"nearest_O_Å": 2.216, "its_metals": "Ga at 1.52 Å (3 O)", "Bader_charge_e": -0.33}], "from_the_chosen_site_Å": 3.26, "film's_change": {"furthest_move": "O by 1.50 Å", "move_over_0.5_Å": "2 O and 1 Zn", "bonds_broken": "1 In–O, 1 Ga–O and 1 Zn–O", "bonds_made": "1 In–O, 1 Ga–O and 2 Zn–O"}, "atoms_within_3.5_Å_xyz": "H 0.00 0.00 0.00; Ga -0.21 1.49 0.20; O 0.99 -1.83 -0.75; Zn -0.81 -2.25 -0.86; O 0.76 -1.30 2.09; In -1.34 -1.07 2.00; O -2.67 -0.11 0.67; Zn 2.37 -1.40 0.77; O 1.27 2.63 -0.16; O -1.14 2.52 -1.06; O -1.00 2.19 1.74; O 2.96 0.58 0.63; O 1.72 1.01 -2.39; O -2.00 -1.33 -2.13; O -1.37 -2.79 0.92; In 1.77 -1.14 -2.55; Ga 2.82 1.56 -0.97; Ga -3.30 -0.44 -1.04", "H's_wavenumbers_cm⁻¹": [2106, 662, 561], "formation_energy_eV": {"r²SCAN": 1.39, "HSE06": 1.2, "DD-PBE0": 0.76, "HISS": 0.76, "HSE06, relaxed": 1.18}, "of_which_the_images'_correction_in_r²SCAN_eV": 0.1, "a_lower_form_one_hop_away": {"hop": "from H on metal to a hydroxyl", "barrier_in_r²SCAN_eV": 0.31, "formation_energy_eV": {"r²SCAN": 1.18, "HSE06": 0.91, "DD-PBE0": 0.49, "HISS": 0.57, "HSE06, relaxed": 0.87}}, "to_add_for_a_free_energy_eV": {"for its H, against 0.05 bar of H₂": {"100 °C": 0.32}}}, {"charge": "−1", "searched_as": "a hydroxyl beside two trapped electrons", "starting_structures": "93, of which 42 gave electrons to the conduction band, 15 went to another place or bonding and 9 trapped their charge elsewhere in the film", "hydrogen_is": "a hydroxyl", "hydrogen": [{"nearest_O_Å": 0.967, "next_O_Å": 2.6, "between_those_O_Å": 3.44, "nearest_O's_metals": "Ga at 1.86 Å (4 O), In at 2.20 Å (5 O)", "Bader_charge_e": 0.6}], "trapped_electrons": {"of_the_highest_filled_level": "In with 4 O has 22% (and gains 0.68 e), In with 5 O has 13% (and gains 0.39 e)", "closest_of_those_metals": "In–In at 2.83 Å, against 3.74 in the perfect film"}, "from_the_chosen_site_Å": 3.43, "film's_change": {"furthest_move": "Zn by 0.99 Å", "move_over_0.5_Å": "1 Zn, 4 O and 2 In", "bonds_broken": "3 In–O and 1 Zn–O", "bonds_made": "1 In–O, 1 Ga–O and 3 Zn–O"}, "atoms_within_3.5_Å_xyz": "H 0.00 0.00 0.00; O 0.03 0.62 -0.74; Ga 1.62 1.52 -1.06; O 0.20 -2.48 0.74; O -2.65 0.28 0.28; In -1.94 1.55 -1.09; Zn -1.38 -2.00 1.68; O -0.95 1.89 2.38; O 2.69 1.79 0.41; O 0.39 -1.88 -2.76; In 0.31 0.42 3.41; In -0.06 -3.22 -1.32; O 2.68 0.45 -2.19", "H's_wavenumbers_cm⁻¹": [3725, 931, 557], "trapped_electrons'_Kohn–Sham_level_eV": {"r²SCAN": -0.11, "HSE06": -0.64, "DD-PBE0": -1.49, "HISS": -1.12, "HSE06, relaxed": -0.97}, "formation_energy_eV": {"r²SCAN": 0.03, "HSE06": -0.23, "DD-PBE0": -0.62, "HISS": -0.45, "HSE06, relaxed": -0.28}, "of_which_the_images'_correction_in_r²SCAN_eV": 0.06, "relaxed_at_+1,_in_r²SCAN_at_the_lower_cutoff": {"over_the_form_given_at_+1_eV": 0.0, "film's_furthest_atom_from_its_first_place_Å": 0.82}}], "level_(+1/−1)_from_the_conduction_edge_eV": {"r²SCAN": 0.51, "HSE06": 0.31, "DD-PBE0": -0.08, "HISS": 0.04, "HSE06, relaxed": 0.27}, "that_level_with_each_form_at_−1_eV": {"searched as H⁻ on metal": {"r²SCAN": 1.18, "HSE06": 1.02, "DD-PBE0": 0.61, "HISS": 0.64, "HSE06, relaxed": 1.0}, "searched as a hydroxyl beside two trapped electrons": {"r²SCAN": 0.51, "HSE06": 0.31, "DD-PBE0": -0.08, "HISS": 0.04, "HSE06, relaxed": 0.27}}, "that_level_with_the_lower_forms_one_hop_away_eV": {"r²SCAN": 0.51, "HSE06": 0.31, "DD-PBE0": -0.08, "HISS": 0.04, "HSE06, relaxed": 0.27}, "stable_charge_at_the_conduction_edge,_before_any_hop": {"r²SCAN": "+1", "HSE06": "+1", "DD-PBE0": "−1", "HISS": "+1", "HSE06, relaxed": "+1"}, "those_methods_agree_on_it": false, "notes": ["Adding this defect and undoing it lowered the cell by 0.19 eV in r²SCAN, so the search began again from the lower cell, in which the chosen O may have moved, and all values are counted from that.", "In the second form at −1, in r²SCAN, the highest filled level lies over the conduction edge or within 0.3 eV of it, so in a larger cell the band may take its electrons."], "note_on_the_runs": "A run of rough relaxations has up to four, with the time of all and the steps of the longest.", "run_times": ["rough r²SCAN relaxations of a search, in our DFT code, 64 runs (168 to 169 atoms): 42 to 485 s each on 8 vCPUs (AMD EPYC, Intel Xeon).", "relaxations with a learned potential, and not DFT, 4 runs (169 atoms): 6 to 8 s each on one shared H100.", "r²SCAN relaxation and single point, in our DFT code, 7 runs (168 to 169 atoms): 169 to 341 s each on 8 vCPUs (AMD EPYC, Intel Xeon).", "single points in HSE06, DD-PBE0, HISS, with the search for lower states, in our DFT code, 2 runs (169 atoms): 43 to 62 s each on one H100.", "HSE06 relaxation and single point, in our DFT code, 3 runs (168 to 169 atoms): 21 to 36 s each on one H200.", "r²SCAN force constants by finite differences, in our DFT code, 3 runs (169 atoms): 225 to 993 s each on 8 vCPUs (AMD EPYC, Intel Xeon).", "single points in HSE06, DD-PBE0, HISS, with the search for lower states, in our DFT code, 2 runs (168 to 169 atoms): 38 to 45 s each on one H200.", "the molecule H₂ in each method, in our DFT code (2 atoms): 52 s on one H200.", "rough r²SCAN relaxations of a search, in our DFT code, 26 runs (168 to 169 atoms): 125 to 3,452 s each on 4 vCPUs (AMD EPYC, Intel Xeon).", "HSE06 relaxation and single point, in our DFT code (169 atoms): 26 s on one H100.", "single points in r²SCAN, HSE06, DD-PBE0, HISS, with the search for lower states, in our DFT code (168 atoms): 136 s on one H200.", "single points in HSE06, with the search for lower states, in our DFT code (168 atoms): 42 s on one H100.", "r²SCAN relaxation and single point, in our DFT code (168 atoms): 19 s on one H200."]}